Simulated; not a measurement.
{"formula": "Ca2CrTiO6", "space_group": "P2_1/c", "property": "magnetocrystalline anisotropy and orbital moments", "method": {"name": "r²SCAN with spin–orbit coupling, in the projected form, by second variation, without the spins' canting", "program": "dft", "known_error": "Our tests hardly cover such a crystal, and so don't give its error. r²SCAN has no unique form for spins that can tilt. On 60 random magnets with small cells, in the DFT code but with older PAW data and coarser k-meshes, the spin–orbit part in its multicollinear form, which we trust less, differed from the projected form's by a median of 21%, and had the other sign for 6."}, "notes": ["The anisotropy field is 2K/M, the magnetic hardness is √(K/μ₀M²), and the bound on the energy product is for a coercivity as large as that field.", "The anisotropy is for 0 K, and includes the dipolar energy. We haven't tested the orbital moments against measurements.", "An element's sites are numbered as they come in the structure.", "The remaining notes are on the crystal's structure and ground state.", "r²SCAN+U can choose the wrong magnetic order, or give one to a crystal that really has none."], "caution": "Some of these results are doubtful; see the notes after them.", "structure": {"cell": {"a": 5.324, "b": 5.418, "c": 9.209, "beta": 125.38}, "sites": [["Ca", "4e", 0.2577, 0.0403, 0.7494], ["Cr", "2a", 0, 0, 0], ["Ti", "2d", 0.5, 0, 0.5], ["O", "4e", 0.1729, 0.0159, 0.2452], ["O", "4e", 0.2527, 0.7109, 0.0392], ["O", "4e", 0.3202, 0.2075, 0.0372]], "relaxed_in": "r²SCAN+U (U = 1 eV on Cr and 1.4 eV on Ti)", "starting_structure": "a calculated one from the Alexandria database"}, "values": {"anisotropy_constant_MJ_per_m3": 0.13, "anisotropy_energy_meV_per_magnetic_atom": 0.087, "easy_axis": "[0.80 0 1]", "hard_axis": "b", "direction_is_clear_of_the_known_error": null, "anisotropy_field_T": 1.5, "magnetic_hardness_parameter": 1.87, "bound_on_the_energy_product_kJ_per_m3": 9, "spin_magnetisation_T": 0.22, "orbital_moments_μB": {"spins along [0.80 0 1]": {"Cr": -0.038, "O1": 0.003}, "spins along [1 0 0.09]": {"Cr": -0.028, "O1": 0.0}}}, "ground_state": {"method": "r²SCAN+U", "program": "dft", "energy_above_hull_meV_per_atom": 23, "magnetic_order": "ferromagnetic"}, "notes_on_the_results": {"notes": ["These values may be far off, even in sign, since it is an insulator whose Cr has 2 of one spin's d orbitals, and none of the other's, over 80% full.", "Spin–orbit coupling is added to the collinear state by second variation. In r²SCAN the spin moments within atomic spheres are Cr 1.64, Ti 0.03 μB. This calculation leaves out the U, so its moments and gap differ from the ground state's. Without spin–orbit coupling, and on a rough k-mesh, the gap is about 0.4 eV.", "The easiest direction comes out as [0.80 0 1]. Spins along [1 0 0.09] cost 0.087 meV per magnetic atom more, and along b, the hardest, 0.181. The barrier between the first two is K = 0.129 MJ/m³. In our tests on insulators semilocal functionals have missed by as much as this K, so which direction is easiest is in some doubt.", "In meV per magnetic atom, the energy along [1 0 0.09] less that along [0.80 0 1] is made of +0.089 from spin–orbit coupling in second variation and −0.002 from the dipolar fields between the atoms (without a sample's shape). Half the change in each element's spin–orbit energy is Ca −0.002, Cr +0.088, Ti +0.001, O +0.002. That splits what two elements cause together equally between them, and would add up to the first part if second order were exact.", "Orbital moments are means over a site's atoms, projected on orthogonalised (Löwdin) atomic orbitals, in second variation, and positive where parallel to the atom's spin.", "The dipolar part is summed over the spin density of the run without spin–orbit coupling. It leaves out each atom's field on itself, taking an atom to be all the points that lie nearest to it. With touching spheres as the atoms, it would be −0.003 meV per magnetic atom, in place of −0.002.", "In its projected form, r²SCAN sees the spin density only along the direction that is being tested, so a tilt of the spins away from that direction has no exchange field. Symmetry lets the spins cant when they lie along some of these directions. The projected form leaves out the energy of that canting, which can exceed the whole anisotropy, and reverse its sign. Second variation in the multicollinear form, which includes canting but can also give an ion a false anisotropy, above all one of spin ½, would make the whole energy along [1 0 0.09] less that along [0.80 0 1] +0.033 meV per magnetic atom, in place of +0.087.", "The finest k-mesh has 512 points, with a smearing of 0.05 eV. The directions are compared by their free energies at that smearing. The PAW data and the cutoff, of 594 eV, are the defaults of the DFT code.", "The remaining notes are on the crystal's structure and ground state.", "In our tests on oxides of tetravalent or pentavalent Cr, so narrow a gap in r²SCAN with a U was typically a quarter of HSE06's. So it may be several times too narrow, though the only one that we could set against measurement was too wide."]}, "run_times": {"this_property": ["r²SCAN single point (20 atoms, 64 k-points, spin-polarised): 78 s on 4 vCPUs (Intel Xeon).", "NumPy and SciPy, dipolar sum over the spin density: 28 s on 4 vCPUs (Intel Xeon).", "r²SCAN single point with force-theorem magnetic anisotropy, continued from the converged state, 3 runs (20 atoms, 64 k-points, spin-polarised): from 3.5 min to 13 min (512-point k-mesh for the non-self-consistent bands) on 4 vCPUs (Intel Xeon), summing to 27 min.", "Together these used 1.9 vCPU-hours."]}}